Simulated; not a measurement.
{"material": "AgMg(110) on Ta₂B(101) (CuAl₂ structure)", "family": "metal films on borides", "design": {"metal": "AgMg(110)", "substrate": "Ta2B(101)"}, "interface": "AgMg(110) on Ta₂B(101) (CuAl₂ structure)", "metal_structure": "caesium chloride", "model": "A clean film on a clean face, at 0 K. It is strained to a common cell with at least six of its atoms to a layer, and never to a smaller one or a multiple of that, even where the two lattices match, so it usually meets the face at many different sites. The work of adhesion is the work to part them, or twice the metal's surface energy if that is less. The contact angle follows from it by the Young–Dupré equation.", "method": "r²SCAN+rVV10 with PAW at 450 eV, in the DFT code. The learned potential PET-MAD searched for the face's reconstruction and the film's placing, and DFT relaxed the lowest that it found, with the ceramic's lower half held and the film's outer layers rigid. There is no dipole correction. Each material's crystal and surface energy, and an insulator's band edges, were calculated once beforehand, and aren't among this design's timed runs.", "check_against_measurements": {"summary": "The work of adhesion was compared with published wetting, mostly read at second hand (Samsonov 1973, Passerone 2006 and 2007, and others). Nearly all is of liquid drops, whose works were divided by 0.78, the median ratio of the liquids' measured tensions to the calculated surface energies. On 18 pairs, changes were 1.21 J/m² off, against 1.36 for predicting none. All 18 were calculated to wet fully, though 13 were measured at over 90°, perhaps on oxidised faces. Each value is then twice the metal's surface energy, whatever the substrate. With one disputed pair, Cu on TiB₂, the method is no better than predicting no change. The height is unchecked. Those pairs are all on TiB₂, ZrB₂ and HfB₂, so the other borides are unchecked, as are films of Sb, Bi and compounds.", "properties": {"work of adhesion": {"bar": "missed, with an error in a change of 1.21 J/m² where at most 0.45 was allowed, and 55% of signs right where 80% were needed", "least_change_taken_as_resolved": "1.3 J/m²"}}}, "warnings": ["The film is perfectly ordered, and none of its elements is let gather at a face. Its contact angle is only formal."], "work_of_adhesion_J_per_m2": 2.18, "work_to_part_J_per_m2": 2.82, "work_to_part_before_sides_relax_J_per_m2": 3.16, "work_to_part_by_PET_MAD_J_per_m2": 2.52, "given_back_as_sides_relax_J_per_m2": {"film": 0.28, "ceramic": 0.06}, "contact_angle_degrees": 0, "metal_surface_energy_J_per_m2": 1.09, "ceramic_surface_energy_mean_of_both_faces_J_per_m2": 3.65, "first_layer_above_highest_ceramic_atom_angstrom": 2.07, "first_layer_to_nearest_ceramic_atom": {"Ag–Ta": {"least_angstrom": 2.72, "mean_angstrom": 2.79, "film_atoms": 3, "film_atoms_near_the_least": 3, "near_means_within_angstrom": 0.35}, "Ag–B": {"least_angstrom": 2.54, "mean_angstrom": 3.07, "film_atoms": 3, "film_atoms_near_the_least": 2, "near_means_within_angstrom": 0.35}, "Mg–Ta": {"least_angstrom": 2.9, "mean_angstrom": 2.96, "film_atoms": 3, "film_atoms_near_the_least": 3, "near_means_within_angstrom": 0.35}, "Mg–B": {"least_angstrom": 2.74, "mean_angstrom": 3.3, "film_atoms": 3, "film_atoms_near_the_least": 1, "near_means_within_angstrom": 0.35}}, "in_the_top_angstrom_of_a_cell_of_the_bare_face": "2 Ta and 1 B", "area_angstrom2": 43.6, "film_principal_strains": [0.0142, -0.0633], "angle_as_laid_between_film_shortest_in_plane_bond_and_face_shortest_repeat_degrees": 16.5, "k_mesh": [5, 4, 1], "crystals": ["Ta₂B is indexed in I4/mcm, with a = 5.775 Å, c = 4.853 Å, as DFT relaxed it. It started from the Crystallography Open Database's entry 1511330, which PET-MAD relaxed first.", "AgMg is indexed in Pm-3m, with a = 3.288 Å, as DFT relaxed it. It started from the Crystallography Open Database's entry 1509456, which PET-MAD relaxed first."], "structure_relaxed_by_PET_MAD": {"cell_angstrom": [[3.511, 4.586, 0.0], [-5.989, 4.586, 0.0], [0.0, 0.0, 30.161]], "elements": ["Ta", "Ta", "B", "B", "Ta", "Ta", "Ta", "Ta", "B", "B", "Ta", "Ta", "Ta", "Ta", "B", "B", "Ta", "Ta", "Ta", "Ta", "B", "B", "Ta", "Ta", "Ta", "Ta", "B", "B", "Ta", "Ta", "Ta", "Ta", "B", "B", "Ta", "Ta", "Mg", "Mg", "Mg", "Ag", "Ag", "Ag", "Mg", "Mg", "Mg", "Ag", "Ag", "Ag", "Mg", "Mg", "Mg", "Ag", "Ag", "Ag", "Mg", "Mg", "Mg", "Ag", "Ag", "Ag"], "positions_angstrom": [[2.738, 3.954, 5.5], [-2.012, 3.954, 5.5], [0.295, 3.438, 5.976], [-4.455, 3.438, 5.976], [-4.429, 5.758, 6.018], [0.321, 5.758, 6.018], [-2.055, 6.34, 7.234], [-0.816, 1.755, 7.234], [-0.68, 4.171, 7.446], [-5.43, 4.171, 7.446], [1.626, 3.683, 7.908], [-3.124, 3.683, 7.908], [-4.492, 5.802, 9.08], [0.258, 5.802, 9.08], [-2.155, 5.293, 9.565], [-0.916, 0.708, 9.565], [-2.101, 7.669, 9.727], [-0.862, 3.084, 9.727], [1.481, 3.632, 11.008], [-3.264, 3.63, 11.023], [-3.174, 6.03, 11.105], [1.574, 6.028, 11.1], [0.376, 0.973, 11.635], [-0.858, 5.563, 11.642], [-2.254, 7.681, 12.806], [-1.041, 3.09, 12.802], [1.274, 2.614, 13.312], [0.058, 7.204, 13.378], [-3.333, 5.049, 13.472], [1.409, 5.037, 13.45], [0.274, 1.013, 14.771], [-0.987, 5.591, 14.77], [0.271, 3.378, 14.724], [-0.93, 7.968, 14.764], [-3.403, 7.491, 15.24], [-2.054, 2.79, 15.347], [2.534, 4.865, 17.457], [0.112, 9.629, 16.826], [-0.53, 4.865, 17.674], [1.262, 7.212, 18.06], [4.173, 7.057, 17.324], [-1.39, 7.401, 17.19], [3.027, 7.066, 20.035], [2.605, 2.489, 19.569], [-0.393, 6.99, 20.076], [1.204, 4.799, 19.946], [4.413, 4.764, 19.605], [1.39, 9.286, 20.043], [2.717, 4.764, 22.336], [-0.106, 9.349, 22.336], [-0.45, 4.764, 22.336], [1.305, 7.056, 22.336], [4.472, 7.056, 22.336], [-1.861, 7.056, 22.336], [2.889, 7.056, 24.661], [2.545, 2.471, 24.661], [-0.278, 7.056, 24.661], [1.133, 4.764, 24.661], [4.3, 4.764, 24.661], [1.477, 9.349, 24.661]]}, "structure_relaxed_by_DFT": {"cell_angstrom": [[3.511, 4.586, 0.0], [-5.989, 4.586, 0.0], [0.0, 0.0, 30.161]], "elements": ["Ta", "Ta", "B", "B", "Ta", "Ta", "Ta", "Ta", "B", "B", "Ta", "Ta", "Ta", "Ta", "B", "B", "Ta", "Ta", "Ta", "Ta", "B", "B", "Ta", "Ta", "Ta", "Ta", "B", "B", "Ta", "Ta", "Ta", "Ta", "B", "B", "Ta", "Ta", "Mg", "Mg", "Mg", "Ag", "Ag", "Ag", "Mg", "Mg", "Mg", "Ag", "Ag", "Ag", "Mg", "Mg", "Mg", "Ag", "Ag", "Ag", "Mg", "Mg", "Mg", "Ag", "Ag", "Ag"], "positions_angstrom": [[2.738, 3.954, 5.5], [-2.012, 3.954, 5.5], [0.295, 3.438, 5.976], [-4.455, 3.438, 5.976], [-4.429, 5.758, 6.018], [0.321, 5.758, 6.018], [-2.055, 6.34, 7.234], [-0.816, 1.755, 7.234], [-0.68, 4.171, 7.446], [-5.43, 4.171, 7.446], [1.626, 3.683, 7.908], [-3.124, 3.683, 7.908], [-4.492, 5.802, 9.08], [0.258, 5.802, 9.08], [-2.155, 5.293, 9.565], [-0.916, 0.708, 9.565], [-2.101, 7.669, 9.727], [-0.862, 3.084, 9.727], [1.486, 3.646, 10.986], [-3.264, 3.643, 11.0], [-3.21, 6.06, 11.132], [1.544, 6.055, 11.124], [0.352, 0.964, 11.615], [-0.883, 5.549, 11.619], [-2.213, 7.666, 12.79], [-1.002, 3.082, 12.786], [1.303, 2.587, 13.253], [0.078, 7.178, 13.308], [-3.31, 5.008, 13.457], [1.42, 5.007, 13.428], [0.276, 0.994, 14.691], [-0.974, 5.586, 14.727], [0.284, 3.359, 14.702], [-0.905, 7.951, 14.74], [-3.382, 7.459, 15.199], [-2.048, 2.73, 15.28], [2.547, 4.82, 17.388], [0.092, 9.57, 16.713], [-0.543, 4.804, 17.629], [1.251, 7.14, 17.986], [4.134, 7.03, 17.203], [-1.397, 7.334, 17.159], [3.05, 7.03, 19.937], [2.593, 2.44, 19.366], [-0.436, 6.917, 19.992], [1.227, 4.754, 19.908], [4.421, 4.713, 19.514], [1.34, 9.225, 19.962], [2.705, 4.756, 22.24], [-0.118, 9.342, 22.24], [-0.462, 4.756, 22.24], [1.294, 7.049, 22.24], [4.46, 7.049, 22.24], [-1.873, 7.049, 22.24], [2.877, 7.049, 24.565], [2.533, 2.463, 24.565], [-0.29, 7.049, 24.565], [1.122, 4.756, 24.565], [4.288, 4.756, 24.565], [1.466, 9.342, 24.565]]}, "work_of_adhesion_is_capped": "The calculated work to part is larger than the metal's own work of cohesion, so the work of adhesion is the latter. The work to part is the interface's, and a margin of under about 0.1 J/m² doesn't settle which would break first.", "run_times": ["search of a film's placings with PET-MAD (60 atoms): 61 s on 16 vCPUs (AMD EPYC).", "r²SCAN+rVV10 relaxation of a slab, 5 runs (24 to 60 atoms): 27 to 362 s each on 16 vCPUs (AMD EPYC, Intel Xeon)."]}